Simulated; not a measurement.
{"formula": "BaPt4Sb6", "space_group": "C2/c", "property": "electric field gradients and quadrupole couplings", "method": {"name": "r²SCAN+rVV10", "program": "dft", "known_error": "In our tests on 74 crystals, 83 quadrupole couplings of various elements lay typically 10% from the measured ones, and within 25% four times in five, though small ones can be far off."}, "notes": ["The gradients are for atoms at rest. Vzz is the tensor's principal value of largest size. A coupling is the size of eQVzz/h, for the isotope's tabulated quadrupole moment Q (Stone, IAEA, INDC(NDS)-0833, 2021). A site's number counts its element's sites in the structure's order.", "Spin–orbit coupling is left out, which can move the gradients at and beside Pt and Sb. In our tests it moved some heavy elements' by next to nothing, and Bi's in Bi₂Se₃ by over half.", "The remaining notes are on the crystal's structure and ground state.", "The ground state's band edges weren't searched for again with spin–orbit coupling, so its gap with that may be too wide. The ground state's two gaps alone don't show whether spin–orbit coupling has inverted the bands.", "Without spin–orbit coupling, a narrow gap in r²SCAN+rVV10 of a compound of Sb, Te, Hg or Tl can be too wide as well as too narrow."], "caution": "Some of these results are doubtful; see the notes after them.", "values": {"sites": {"Ba": {"Vzz_1e21_V_per_m2": -5.57, "asymmetry": 0.36, "isotope": "137Ba", "quadrupole_coupling_size_MHz": 31.8, "highest_NQR_line_MHz": 16.2}, "Pt1": {"Vzz_1e21_V_per_m2": null}, "Pt2": {"Vzz_1e21_V_per_m2": null}, "Pt3": {"Vzz_1e21_V_per_m2": null}, "Sb1": {"Vzz_1e21_V_per_m2": 12.5, "asymmetry": 0.49, "Vzz_axis": "at 87° to its shortest bond (to Pt)", "isotope": "121Sb", "quadrupole_coupling_size_MHz": 164, "highest_NQR_line_MHz": 47.0}, "Sb2": {"Vzz_1e21_V_per_m2": 13.1, "asymmetry": 0.49, "Vzz_axis": "at 89° to its shortest bond (to Pt)", "isotope": "121Sb", "quadrupole_coupling_size_MHz": 171, "highest_NQR_line_MHz": 49.3}, "Sb3": {"Vzz_1e21_V_per_m2": 11.0, "asymmetry": 0.18, "Vzz_axis": "at 89° to its shortest bond (to Pt)", "isotope": "121Sb", "quadrupole_coupling_size_MHz": 144, "highest_NQR_line_MHz": 43.0}}}, "structure": {"cell": {"a": 9.345, "b": 8.935, "c": 12.933, "beta": 91.26}, "sites": [["Ba", "4e", 0, 0.1001, 0.25], ["Pt", "4a", 0, 0, 0], ["Pt", "4b", 0, 0.5, 0], ["Pt", "8f", 0.215, 0.2095, 0.7506], ["Sb", "8f", 0.1228, 0.4808, 0.6879], ["Sb", "8f", 0.1229, 0.2456, 0.9407], ["Sb", "8f", 0.2483, 0.3809, 0.44]], "relaxed_in": "r²SCAN+rVV10", "starting_structure": "a guess, made by putting other elements into another crystal's structure, and relaxing or resizing it with learned potentials"}, "ground_state": {"method": "r²SCAN+rVV10", "program": "dft", "energy_above_hull_meV_per_atom": 0, "magnetic_order": "none"}, "notes_on_the_results": {"notes": ["In 10²¹ V/m², Vzz comes out as +39.7 (asymmetry 0.42) at Pt1, −9.97 (asymmetry 0.41) at Pt2 and +37.6 (asymmetry 0.19) at Pt3. That isn't given as a value, since it's what is left of large parts that cancel, on which our codes have disagreed.", "By Löwdin's projections, Sb1's p orbital along the axis of Vzz holds 1.00 electrons, and the two across it 1.18 each on average; Sb2's p orbital along the axis of Vzz holds 1.00 electrons, and the two across it 1.19 each on average; Sb3's p orbital along the axis of Vzz holds 1.01 electrons, and the two across it 1.17 each on average. These counts move charge from anions to cations, so they compare only between sites with like neighbours, and to about 0.03 electron. In our tests an imbalance of under 0.2 electron followed the gradient poorly."]}, "run_times": {"this_property": ["r²SCAN+rVV10 single point with electric field gradients (22 atoms, 72 k-points): 34 s on 16 vCPUs (Intel Xeon).", "r²SCAN+rVV10 single point (22 atoms, 72 k-points): 55 s on 16 vCPUs (Intel Xeon).", "Together these used 24 vCPU-minutes."]}}